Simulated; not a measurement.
{"formula": "SrMgSe2", "space_group": "R-3m", "property": "band gap", "method": {"name": "HSE06, without phonons or spin–orbit coupling, but for the values that name the coupling", "program": "dft", "known_error": "In our tests on 150 semiconductors to which it gave 1 to 4 eV, HSE06 missed the measured gap by 0.3 eV on average, and was up to about 1 eV too narrow in ionic ones."}, "notes": ["In our tests on 16 gaps under 4 eV, HSE06 with the coupling was 0.2 eV narrower than measured on average, and it can be 1 eV narrower in an ionic crystal.", "Coordinates of k are in the reciprocal axes of the conventional cell."], "values": {"band_gap_eV": 3.18, "gap_type": "indirect", "valence_top_at": "Γ", "conduction_bottom_at": "zone-boundary point k = (0, 0.5, 1)", "least_direct_gap_eV": 3.27, "least_direct_gap_at": "Γ", "band_gap_with_spin_orbit_eV": 3.1}, "structure": {"cell": {"a": 4.136, "c": 20.3}, "sites": [["Sr", "3a", 0, 0, 0], ["Mg", "3b", 0, 0, 0.5], ["Se", "6c", 0, 0, 0.2391]], "relaxed_in": "r²SCAN+rVV10", "starting_structure": "a calculated one from the Alexandria database"}, "ground_state": {"method": "r²SCAN+rVV10", "program": "dft", "energy_above_hull_meV_per_atom": 56, "band_gap_eV": 2.74, "magnetic_order": "none"}, "notes_on_the_results": {"notes": ["The gap with spin–orbit coupling is HSE06's, less the 0.08 eV that the coupling takes from the gap in r²SCAN on this structure."]}, "run_times": {"this_property": ["HSE06 single point (4 atoms, 108 k-points): 8 s on 16 vCPUs (AMD EPYC).", "r²SCAN single point, 2 runs (4 atoms): 5 s (108 k-points) and 6 s (392 k-points) on 4 vCPUs (AMD EPYC).", "r²SCAN single point with band energies, 2 runs (4 atoms, 108 k-points): 4 s (bands at 8 k-points) and 6 s (bands at 68 k-points) on 4 vCPUs (AMD EPYC).", "r²SCAN+SOC single point with band energies (4 atoms, 108 k-points, with a search for the band edges over many further k-points): 7 s on 16 vCPUs (AMD EPYC).", "Together these used 5.4 vCPU-minutes.", "Of these, the runs added for a study of the band edges with spin–orbit coupling (methods run: r²SCAN, r²SCAN+SOC) used 3.3 vCPU-minutes.", "A calculation may also rest on runs that weren't added for it."]}}